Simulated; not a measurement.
{"formula": "NaCa2Al2(PO4)2(OH)F4·2H2O", "space_group": "P2_1/m", "property": "refractive index and optical absorption", "method": {"name": "r²SCAN by independent particles, moved to HSE06's gap, without excitons, local fields, phonons or spin–orbit coupling", "program": "dft", "known_error": "In our tests on 54 crystals with direct gaps over 1.2 eV, it missed the refractive index measured below the gap by 3% on average, while Abbe numbers were about a quarter too high, and absorption near the edge was often only half the measured."}, "notes": ["The onsets share the error of HSE06's gap. In our tests on 19 crystals other than halides to which it gave over 6 eV, HSE06 missed the measured gap, mostly an edge of absorption, by 0.65 eV on average, and was usually too narrow.", "The remaining notes are on the crystal's structure and ground state.", "The gap in r²SCAN is typically 20 to 30% too narrow, by our tests."], "values": {"refractive_index_at_long_wavelengths": 1.56, "electronic_permittivity": 2.42, "refractive_index_at_589_nm": 1.57, "refractive_index_at_589_nm_by_polarisation": {"at 23° from a": 1.56, "at 38° from c": 1.57, "along b": 1.58}, "birefringence_at_long_wavelengths": 0.018, "birefringence_at_589_nm": 0.019, "abbe_number": 91, "onset_of_direct_absorption_at_1_per_μm_eV": 8.3, "onset_above_band_gap_eV": 0.7, "onset_of_direct_absorption_at_10_per_μm_eV": 9.16, "direct_absorption_at_589_nm_per_μm": 0, "efficiency_of_an_ideal_solar_cell_0.5_μm_thick_by_direct_absorption_percent": 0.0}, "measured": ["Measured: refractive index 1.563 (morinite, at 589 nm, middle principal value).", "Measured: refractive index 1.551 (morinite, at 589 nm, least principal value).", "Measured: refractive index 1.565 (morinite, at 589 nm, greatest principal value)."], "structure": {"cell": {"a": 5.434, "b": 10.684, "c": 9.465, "beta": 105.44}, "sites": [["Na", "2e", 0.2077, 0.25, 0.1886], ["Ca", "4f", 0.2415, 0.5828, 0.645], ["Al", "4f", 0.2257, 0.5938, 0.2418], ["H", "2e", 0.9642, 0.25, 0.6416], ["H", "4f", 0.1729, 0.5184, 0.9387], ["H", "4f", 0.2268, 0.1214, 0.895], ["P", "2e", 0.3697, 0.25, 0.5448], ["P", "2e", 0.6417, 0.25, 0.0097], ["O", "2e", 0.0816, 0.25, 0.4724], ["O", "2e", 0.3517, 0.25, 0.9741], ["O", "2e", 0.5219, 0.25, 0.4291], ["O", "2e", 0.7646, 0.25, 0.1763], ["O", "2e", 0.8977, 0.25, 0.728], ["O", "4f", 0.1326, 0.0421, 0.8558], ["O", "4f", 0.2612, 0.6337, 0.0565], ["O", "4f", 0.4414, 0.1317, 0.6443], ["F", "4f", 0.1401, 0.5317, 0.4035], ["F", "4f", 0.3396, 0.0587, 0.214]], "relaxed_in": "r²SCAN", "starting_structure": "a measured one from the Crystallography Open Database"}, "ground_state": {"method": "r²SCAN", "program": "dft", "energy_above_hull_meV_per_atom": 0, "magnetic_order": "none"}, "notes_on_the_results": {"notes": ["Every transition is moved up by 1.17 eV, which makes the least direct gap 7.60 eV, as in HSE06. That is also its band gap.", "The transition across r²SCAN's least direct gap, at Γ, is weak: its Kane energy 2|p|²/m is 0.02 eV, as a mean over polarisations. That is summed over the 2 transitions within about 0.03 eV of the lowest. The first transition at that point whose mean Kane energy is 1 eV or more lies 1.28 eV higher.", "Direct absorption that is under 1 per μm, but can still matter in a thick piece, begins at the least direct gap of 7.60 eV.", "Some polarisation reaches 1 per μm at 8.23 eV, and at 8.58 eV all of them do, a spread of 0.36 eV. The first polarisation lies at 46° from c and the last at 25° from c, 70° apart.", "Up to 15 eV, the mean ε₂, smoothed by 0.1 eV, has a peak of 2.7 at 11.8 eV."]}, "run_times": {"this_property": ["HSE06 single point with band energies (54 atoms, 12 k-points, bands at 6 k-points): 40 s on 16 vCPUs (AMD EPYC).", "r²SCAN single point with independent-particle optics (54 atoms, 45 k-points, 301 bands, k·p interpolation between the k-points): 70 s on 16 vCPUs (AMD EPYC).", "r²SCAN single point with independent-particle optics (54 atoms, 45 k-points, 1 k-point for the optics, 114 empty bands): 29 s on 16 vCPUs (AMD EPYC).", "Together these used 37 vCPU-minutes."]}}